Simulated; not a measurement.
{"material": "amorphous Si₉₁Sr₉ oxide", "nominal_atomic_percent": {"O": 65.64, "Si": 31.27, "Sr": 3.09}, "how_its_cells_were_made": "The learned potential PET-MAD-S 1.6 cooled 6 melts of about 99 atoms (starting temperature 4200 to 4400 K) at 91 to 96 K/ps, with its pressure corrected to DFT's, to 45% of their starting temperature, and then to 300 K in a few ps. VASP, in r²SCAN+rVV10 without spin, then relaxed each glass's atoms and volume at 0 K. Springs kept the hot anions from pairing. So fast a quench leaves more disorder than a real glass has, and the composition may really crystallise or unmix.", "cells": 6, "density": {"method": "The volume that VASP's r²SCAN+rVV10 gave after the learned potential's quench.", "known_error": "It was 4% from the measured density (root mean square) in 45 oxide glasses and dense films.", "g_per_cm3": 2.49}, "thermal_conductivity": {"method": "Calculated by the harmonic theory of Allen and Feldman, in r²SCAN+rVV10 without spin, by our plane-wave PAW DFT code. That relaxed each cell's atoms again at its volume, to 0.003 eV/Å, and found its force constants by perturbation theory, at 500 eV and Γ. They were interpolated to 4×4×4 wavevectors, with the long-ranged forces of the Born charges. A mode's diffusivity sums its couplings to the others by the heat flux, and we gave that sum's delta function a Gaussian's standard deviation of 1.5 meV, which is four spacings of the lower half of the modes. The modes have Bose–Einstein statistics, and the structure is frozen at every temperature. Anharmonicity, the long free paths of sound waves, any electrons' heat and a film's interfaces are left out.", "known_error": "It usually reads low, and it failed its check on films. For about 55 bulk oxide glasses at room temperature, it gave a median 0.8 of the measured value, and 0.65 to 1.1 for eight in ten. About a quarter of those were measured as diffusivities, which we multiplied by our own heat capacities. For 19 oxide and nitride films the median was 0.8 too, but that range was 0.5 to 1.6, and it predicted the changes between one laboratory's films no better than assuming none. In–Zn and In–Ga–Zn oxides read 0.45 to 0.75, and no oxide of Hf or Zr could be checked. Other temperatures are nearly unchecked, and the cold values can be much lower still, as Si₃N₄'s was at 100 K.", "numerical_tests": "In tests on three to fourteen oxide cells each, other k-points, a higher cutoff or HSE06 moved the value at 300 K by under 2%. Twice the atoms moved Al₂O₃'s by 2%, and SiO₂'s by −1 ± 8%. VASP's force constants, with our own sum, agreed within 3% in two cells.", "cautions": ["Some of these results are doubtful; see the notes after them."], "at_300_k_w_per_m_k": 0.845, "its_standard_error_over_the_cells": 0.01, "by_cell_at_300_k_w_per_m_k": {"1": 0.896, "2": 0.803, "3": 0.857, "4": 0.844, "5": 0.834, "6": 0.838}, "thermal_diffusivity_at_300_k_mm2_per_s": 0.496, "by_temperature_w_per_m_k": {"100 K": 0.423, "150 K": 0.585, "200 K": 0.699, "250 K": 0.782, "300 K": 0.845, "400 K": 0.934, "500 K": 0.99, "600 K": 1.03}, "notes_on_the_results": {"cautions": ["In cell 6, some interpolated modes away from Γ are imaginary, and are left out."]}}, "minimum_thermal_conductivity": {"method": "Cahill and Pohl's formula, for comparison, with the speeds of sound from Voigt's averages of VASP's r²SCAN+rVV10 elastic constants. For those a learned potential proposed how the ions follow a strain.", "known_error": "For about 75 oxides and nitrides, the value at 300 K was a median 1.0 times the measured one, and 0.7 to 1.6 for eight in ten. Such cells' Young's moduli average about a fifth under the measured ones, so the speeds are probably a tenth low.", "longitudinal_and_transverse_speeds_km_per_s": [5.51, 3.29], "at_300_k_w_per_m_k": 0.99, "at_high_temperature_w_per_m_k": 1.1}, "thermodynamics": {"method": "Our harmonic sums over the same r²SCAN+rVV10 modes of our DFT code, at constant volume.", "known_error": "They weren't checked against measurements. They leave out anharmonicity, expansion, the glass transition and the configurational entropy.", "heat_capacity_j_per_g_k": {"100 K": 0.256, "150 K": 0.394, "200 K": 0.509, "250 K": 0.605, "300 K": 0.686, "400 K": 0.811, "500 K": 0.896, "600 K": 0.954}, "vibrational_entropy_at_300_k_j_per_k_and_mole_of_atoms": 14.9, "zero_point_energy_mev_per_atom": 101.0}, "vibrations": {"method": "Our sums over the same harmonic r²SCAN+rVV10 modes and Allen–Feldman diffusivities of our DFT code, with the cells pooled. A participation ratio is 1 where all atoms share a mode's energy equally.", "known_error": "They weren't checked against measurements. In four cells of various glasses, VASP's wavenumbers agreed within about 5 cm⁻¹ (root mean square). So small a cell describes the lowest band poorly, and overstates a localised mode's participation ratio.", "columns": ["per cent of the modes", "their mean diffusivity in mm²/s", "per cent of the conductivity at 300 K", "their mean participation ratio at Γ", "per cent of the infrared intensity at Γ, by the Born charges of every cell"], "by_wavenumber_per_cm": {"0 to 100": [7.2, 0.827, 19.7, 0.31, 0.2], "100 to 200": [11.9, 0.689, 26.3, 0.44, 0.7], "200 to 300": [11.7, 0.555, 19.2, 0.48, 0.9], "300 to 400": [13.2, 0.43, 15.1, 0.49, 4.1], "400 to 500": [12.1, 0.337, 9.4, 0.46, 11.2], "500 to 600": [4.8, 0.262, 2.4, 0.41, 2.0], "600 to 700": [4.9, 0.331, 2.5, 0.35, 2.5], "700 to 800": [6.3, 0.287, 2.3, 0.3, 4.7], "800 to 900": [6.4, 0.162, 1.1, 0.23, 6.3], "900 to 1000": [3.7, 0.064, 0.2, 0.1, 14.6], "1000 to 1100": [8.6, 0.183, 0.9, 0.22, 36.5], "1100 to 1200": [7.0, 0.271, 0.8, 0.22, 13.3], "1200 to 1300": [2.2, 0.215, 0.2, 0.07, 3.0]}}, "dielectric_response": {"method": "Perturbation theory in r²SCAN+rVV10 by our DFT code, on a shifted 2×2×2 mesh, with the ions' part from the harmonic modes at Γ. One soft mode can dominate that part in a cell, so these are medians over every cell.", "known_error": "These weren't themselves checked against measurements. In 356 oxide cells both constants were a median 2% above those of a method in VASP, whose static constant erred by about 25% against measured oxides. That one was 1.6 to 1.8 times too high for five of nine films with much La or Zr, and only 0.4 to 0.6 of the four highest measured constants, those of Nb₂O₅, SrTa₂O₆, LaLuO₃ and a bismuth borate.", "electronic_dielectric_constant": 2.24, "static_dielectric_constant": 4.65, "mean_born_charges_e": {"O": -1.63, "Si": 3.19, "Sr": 2.38}}, "run_times": ["r²SCAN+rVV10 relaxation, perturbation theory with a field and Allen–Feldman sums in our DFT code, 6 runs (99 atoms): 348 to 402 s each on 16 vCPUs (AMD EPYC)."]}